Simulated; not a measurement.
{"material": "amorphous Mo₆₀B₄₀", "nominal_atomic_percent": {"B": 40.0, "Mo": 60.0}, "how_its_cells_were_made": "The learned potential PET-MAD-S 1.6 cooled 6 melts of about 100 atoms (starting temperature 3600 to 3900 K) at 98 to 110 K/ps, with its pressure corrected to DFT's, to 45% of their starting temperature, and then to 300 K in a few ps. VASP, in r²SCAN at one k-point, without spin, then relaxed each glass's atoms and volume at 0 K. So fast a quench leaves more disorder than a real glass has, and the composition may really crystallise or unmix.", "cell": "Number 2 of 6. One cell's values scatter about the glass's.", "atoms_in_the_cell": {"B": 40, "Mo": 60}, "structure": {"method": "A learned potential's quench, relaxed in r²SCAN by VASP.", "cubic_cell_side_angstrom": 10.594, "positions_angstrom": {"B": [[0.41, 5.05, 3.92], [9.05, 8.38, 1.68], [8.3, 1.14, 0.84], [2.8, 10.39, 5.32], [5.41, 0.59, 2.07], [3.74, 6.03, 0.38], [10.28, 4.16, 10.28], [3.09, 4.74, 1.39], [8.6, 7.35, 7.72], [7.69, 2.7, 4.87], [10.18, 9.55, 5.21], [3.76, 0.78, 8.92], [8.05, 5.83, 10.41], [10.38, 7.29, 7.21], [6.21, 7.87, 2.29], [2.6, 3.29, 0.62], [7.47, 6.46, 8.86], [10.56, 7.89, 5.55], [5.27, 1.27, 3.86], [4.51, 8.18, 9.03], [5.98, 8.95, 6.02], [3.09, 3.85, 6.72], [1.46, 2.6, 3.72], [8.02, 1.12, 7.58], [6.6, 3.76, 5.7], [6.46, 4.29, 1.23], [3.62, 6.79, 3.67], [3.27, 7.32, 6.73], [10.08, 2.21, 5.89], [2.8, 7.97, 8.31], [2.62, 2.46, 2.42], [8.08, 6.3, 4.41], [5.19, 7.37, 6.56], [2.73, 9.97, 0.94], [9.62, 1.68, 1.8], [0.36, 3.66, 8.62], [9.4, 5.08, 3.09], [7.85, 8.31, 3.15], [4.47, 0.26, 5.15], [7.11, 10.23, 7.04]], "Mo": [[1.05, 3.68, 6.02], [10.13, 6.19, 0.86], [4.96, 5.69, 2.29], [9.43, 9.6, 7.7], [1.54, 9.03, 6.72], [6.57, 8.33, 8.09], [4.84, 2.97, 2.43], [2.92, 7.93, 10.52], [6.92, 4.32, 9.27], [9.75, 5.7, 5.74], [8.59, 3.72, 1.2], [6.29, 9.82, 3.93], [4.61, 4.08, 10.41], [8.5, 3.26, 6.89], [9.58, 5.51, 8.61], [1.98, 6.59, 2.13], [5.83, 7.08, 0.01], [4.25, 5.52, 5.58], [1.77, 6.58, 5.02], [1.43, 9.0, 3.88], [7.37, 1.59, 2.96], [8.66, 0.64, 5.49], [9.97, 7.31, 3.46], [9.92, 10.42, 10.53], [2.72, 2.97, 8.83], [7.07, 9.6, 1.27], [1.73, 5.81, 7.56], [2.87, 1.32, 6.95], [3.54, 2.48, 4.83], [4.32, 6.05, 8.42], [3.6, 1.4, 0.5], [5.16, 3.63, 7.33], [7.62, 0.0, 9.44], [9.72, 2.91, 3.81], [3.4, 0.29, 3.14], [6.03, 7.08, 4.33], [6.15, 1.53, 5.93], [7.08, 4.4, 3.62], [0.58, 7.89, 9.2], [4.15, 9.68, 7.39], [0.76, 2.24, 10.42], [1.04, 0.85, 2.11], [8.22, 8.35, 5.57], [7.75, 6.38, 1.95], [0.28, 1.35, 7.73], [4.93, 9.92, 10.27], [1.74, 5.18, 10.13], [8.62, 8.0, 10.1], [0.89, 0.85, 4.93], [0.72, 3.86, 1.87], [3.92, 8.56, 4.99], [6.35, 1.96, 0.45], [2.73, 4.54, 3.62], [9.39, 10.16, 3.06], [1.87, 10.38, 9.39], [5.75, 1.55, 8.55], [4.2, 8.59, 2.19], [0.76, 8.74, 1.25], [8.82, 2.47, 9.39], [7.1, 5.79, 6.65]]}}, "density": {"method": "The volume that VASP's r²SCAN gave after the learned potential's quench.", "known_error": "Against 31 measured amorphous metals it was 3% high on average, and its root-mean-square error in a change was 9%.", "g_per_cm3": 8.64}, "resistivity": {"method": "Calculated by the Kubo–Greenwood formula, in r²SCAN without spin, by our plane-wave PAW DFT code, at 500 eV on a shifted 3×3×3 mesh. The formula's delta function is broadened to a half-width of 0.1 eV at 1/e of its height. The conductivity is averaged over the axes. The structure is VASP's relaxed one, with no thermal motion, so the temperature enters only by the Fermi function. Spin–orbit coupling, localisation beyond the cell, and a real sample's impurities, voids and surfaces are left out.", "known_error": "It narrowly missed our bar on 93 measured amorphous metals with under 40% of Mn, Fe and Co. It was about 10% low on average, and the root-mean-square error of the logarithm was 26% (32% among films), against 53% for one constant. By a split made afterwards, the 71 that are based on transition metals give 21% against 28%, with 83% of clearly different pairs in the right order, where our bar is 85%. All ten that measure over 300 µΩ cm came out at 0.4 to 0.7 of that. Only one of the 93 held nitrogen, and none was a boride or phosphide of an early transition metal.", "cautions": ["Some of these results are doubtful; see the notes after them."], "at_300_k_microohm_cm": 141.0, "at_other_broadenings_microohm_cm": {"0.05 eV": 149.0, "0.2 eV": 135.0, "0.4 eV": 132.0}, "notes_on_the_results": {"cautions": ["In this cell, the program found no broadening at which the conductivity is level at 300 K.", "Among the checked alloys that were calculated at 100 to 200 µΩ cm, one constant did as well as this method (22%), so a small difference from another such alloy may not be real."]}}, "density_of_states": {"method": "Our sums over the same levels, in r²SCAN without spin, by our plane-wave PAW DFT code, each broadened by exp(−x²/s²) with s = 0.15 eV, and counting both spins.", "known_error": "It wasn't checked against measurements. A measured Sommerfeld coefficient is larger than the bare one, by the electrons' coupling to vibrations and spins.", "at_the_fermi_level_per_ev_and_atom": 0.49}, "run_times": ["r²SCAN ground state and Kubo–Greenwood sums in our DFT code (100 atoms): 113 s on 16 vCPUs (AMD EPYC)."]}